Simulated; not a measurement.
{"subject": "A step of wet etching: the Si–O bond of Si(OH)₃–OSiH₃, attacked in water by H₃O⁺ (hydrolysis), with no further water molecules", "context": "The cluster is a free molecule that stands for one site of SiO₂, with no lattice to hold it. The etchant is met in acid baths. Clusters and etchants are crossed systematically, so this needn't be a workable etch, and one step's rate isn't a film's etch rate.", "cluster_smiles": "O[Si:1](O)(O)[O:2][SiH3]", "etchant_smiles": "[OH3+:3]", "numbered_atoms": "1 is the centre, 2 leaves it, and 3 or an atom like it attacks. Protons on N, O, S and halogens are free to move, so the names are of the starting forms.", "total_charge": 1, "method": {"search": "A learned potential (OrbMol-v2), with a correction for the solvent that we fitted to DFT, searched at random for the complexes, intermediates and saddles, with protons passing directly or by way of the other molecules. It kept only paths on which the named etchant breaks the named bond, though a water may bind the centre too, and which leave the cluster's other bonds whole. So an attack by another of the molecules, on another bond or on a capping group may be faster. Most of that search ran on a quicker network that we taught to copy the potential, which then refined the lowest. All structures are closed shells, so no path by way of radicals, or of the solid's own electrons and holes, was searched.", "structures_and_vibrations": "B3LYP-D4 in PySCF, in a C-PCM continuum of water with SMD's radii (but at least 2 Å for metals), then converged the lowest candidates, followed each saddle downhill to both its ends by relaxations in short steps, and gave the vibrations, by differences of its forces. Its basis is def2-SVP on H to F, and def2-TZVP on heavier atoms without the main groups' f functions, with diffuse functions on N, chalcogens and halogens. Every structure, vibration and energy here is from DFT or beyond. ", "energies": "Final energies are single points by PySCF, in the def2-TZVPD basis with density fitting, in SMD's continuum of water at 25 °C, with SMD18's radii for Br and I and at least 2 Å for each metal. Elements past Kr have def2's scalar-relativistic core potentials, and there is no other relativity, no spin–orbit coupling and no counterpoise correction. The second continuum is C-PCM, with 1.2 times the van der Waals radii (1.32 Å for H, and at least 2.4 Å for metals) and no surface tensions. The values in a vacuum are on the same structures. There most ions with two or more negative charges don't bind their last electrons, which only the basis holds in. CCSD(T) is a composite estimate of its basis limit in a vacuum, with ωB97M-V's solvation energy added: Hartree–Fock in quadruple zeta, MP2's correlation extrapolated from triple and quadruple zeta (both by PySCF), and Psi4's DLPNO-CCSD(T) less its local MP2 in triple zeta, with its normal cut-offs, but for a tight one on pairs and looser ones on triples. The bases are jun-cc-pV(n+d)Z for H, B to F and Al to Cl, cc-pwCVnZ for the d block, and aug-cc-pwCVnZ less its highest diffuse shell for the heavier p block, with core potentials from Cu on. The d block's outer cores and the heavier p block's d shells are correlated, and other cores are frozen. On 14 small reactions of ours, the local approximation was 0.014 eV (0.6% of their mean size) from canonical CCSD(T) on average, and at most 0.04 eV (3%), and bound every complex a little too weakly.", "charges_and_bond_orders": "Charges, Wiberg's bond orders (both in intrinsic atomic orbitals) and frontier levels are ωB97M-V's in SMD. Atoms are numbered by their lines in that point's own structure, and angles are in degrees.", "free_energies": "A free energy adds to each method's energy the zero-point and thermal terms of a rigid rotor and harmonic oscillator, with Grimme's free-rotor entropy for soft modes, at 1 mol/L. Each state is the lowest arrangement that was found for it, with no symmetry number or entropy of conformers, so values are for one bond. Changes of conformer and of hydrogen bonds, the moves of protons away from an intermediate's centre or within the reactants' and products' complexes, and a metal's uptake of water are all taken to be fast.", "barriers_and_rates": "The barrier is the largest rise in free energy along the path, from the separate reactants, their complex, or any intermediate that is reached before that rise's top. B3LYP-D4, with estimated thermal terms, judges which minima off the path are so reached. But where such a minimum seemed deep enough to raise the barrier, and its way in lay within about 30 kJ/mol of that top, ωB97M-V at 25 °C settles it for all methods. Every method's barrier is along the path that is lowest by ωB97M-V, which needn't be its own lowest. Rates are Eyring's, with no tunnelling or recrossing. The continuum is that of pure water at 25 °C at every temperature, which is a rough stand-in for a hot or concentrated bath, and its own entropy is counted in the energy. Bringing molecules together costs a gas's entropy here, so a barrier from the separate reactants probably grows too fast with temperature, by roughly 15 kJ/mol in 100 K, and these rates give no reliable activation energy."}, "known_errors": "These calculations missed their check against measurements, in every method. On 31 measured rates of molecules in water, ωB97M-V's barriers are 13 kJ/mol (17%) off on average, which is over a hundredfold in rate. It orders 49 of 53 clearly different pairs of molecules' rates rightly, but its differences are about as far off as the measured ones are large. Against 19 etch rates of Si, Ge and their compounds, each taken as one site's barrier, it's 27 kJ/mol (30%) off, and orders only 16 of 21 clear pairs rightly, so it doesn't predict selectivities. Its 22 activation energies are 30 kJ/mol (51%) too low on average. No molecule tested an oxidation, fluoride's attack on Si, or any bond of Si or Ge but Si–O, and nothing tested HfO₂, ZrO₂, a low-k film or any III–V compound but AlN. For Si–O bonds, ωB97M-V's barriers are 13 kJ/mol (19%) too high on average for four methylsiloxanes with H₃O⁺ and OH⁻, but 30 (30%) too low against six etch rates of silica. The continuum alone hydrates a small ion too weakly, so with few waters the separate reactants lie too high, by tens of kJ/mol where there are none, and the levels above them are too low. The barrier can still be much higher, with so little water to carry a proton or hydrate the group that leaves. Water's own path also runs in such a bath, so a barrier above water's doesn't mean that this etchant slows the step. In our own tests, three new searches in place of the one, with an earlier and less thorough way of following them up, moved 102 barriers by 4 kJ/mol (6%) on average, 13 of them by over 10, and by at most 26. Converging and vibrating the structures again in a triple-zeta basis on every atom moved 21 smaller cases' barriers by 1.2 kJ/mol (1.4%) on average, and by at most 4. The forces leave out the grid's response. Adding it, on a finer grid, moved 34 structures' free energies by 0.3 kJ/mol on average (0.4% of a typical barrier), and by at most 3.", "separate_reactants": {"about": "The zero of every level is the cluster alone at 1 mol/L, and the etchant together with its waters at 1 mol/L, each in the continuum.", "cluster": {"centre": "Si2", "centre's_charge": 1.97, "centre's_neighbours": [{"atoms": "Si2–O5", "group": "O(Si), which leaves", "length_ang": 1.618, "bond_order": 0.72, "charge": -1.03, "hydrogen_bonds_accepted": 0}, {"atoms": "Si2–O1", "group": "OH", "length_ang": 1.633, "bond_order": 0.75, "charge": -0.91, "hydrogen_bonds_accepted": 0, "angle_from_the_leaving_atom": 112}, {"atoms": "Si2–O3", "group": "OH", "length_ang": 1.638, "bond_order": 0.75, "charge": -0.92, "hydrogen_bonds_accepted": 0, "angle_from_the_leaving_atom": 105}, {"atoms": "Si2–O4", "group": "OH", "length_ang": 1.633, "bond_order": 0.75, "charge": -0.91, "hydrogen_bonds_accepted": 0, "angle_from_the_leaving_atom": 112}], "highest_filled_eV": -11.136, "lowest_empty_eV": 0.59}, "etchant_with_its_waters": {"molecules": "H₃O⁺", "highest_filled_eV": -15.674}}, "mechanism": "associative: the centre takes a new group, and the bond breaks afterwards", "lowest_path_found": [{"point": "the reactants' complex", "molecules": "Si₂H₆O₄ + H₃O⁺", "free_energy_at_25_C_kJ_per_mol": {"ωB97M-V": 3.3, "PBE0-D3(BJ)": -4.9, "r²SCAN-D4": -2.0, "LC-ωPBE-D3(BJ)": -0.5, "CCSD(T)": 5.7, "ωB97M-V in C-PCM": -5.3}, "energy_without_thermal_terms_by_ωB97M-V_kJ_per_mol": -37.0, "centre": "Si2", "centre's_charge": 1.98, "centre's_neighbours": [{"atoms": "Si2–O5", "group": "O(Si), which leaves", "length_ang": 1.605, "bond_order": 0.75, "charge": -1.02, "hydrogen_bonds_accepted": 0}, {"atoms": "Si2–O1", "group": "OH", "length_ang": 1.624, "bond_order": 0.78, "charge": -0.91, "hydrogen_bonds_accepted": 0, "angle_from_the_leaving_atom": 115}, {"atoms": "Si2–O3", "group": "OH", "length_ang": 1.623, "bond_order": 0.78, "charge": -0.91, "hydrogen_bonds_accepted": 0, "angle_from_the_leaving_atom": 113}, {"atoms": "Si2–O4", "group": "OH", "length_ang": 1.666, "bond_order": 0.66, "charge": -0.84, "hydrogen_bonds_accepted": 1, "angle_from_the_leaving_atom": 103}]}, {"point": "saddle 1", "what": "Between the two ends of its descents, Si2–O7 forms.", "unstable_mode_per_cm": "71i", "that_mode_mostly_changes": ["Si2–O7"], "free_energy_at_25_C_kJ_per_mol": {"ωB97M-V": 76.2, "PBE0-D3(BJ)": 76.5, "r²SCAN-D4": 79.7, "LC-ωPBE-D3(BJ)": 77.9, "CCSD(T)": 79.7, "ωB97M-V in C-PCM": 51.3}, "energy_without_thermal_terms_by_ωB97M-V_kJ_per_mol": 39.7, "centre": "Si2", "centre's_charge": 1.98, "centre's_neighbours": [{"atoms": "Si2–O5", "group": "OH(Si), which leaves", "length_ang": 1.752, "bond_order": 0.5, "charge": -0.8, "hydrogen_bonds_accepted": 0}, {"atoms": "Si2–O1", "group": "OH", "length_ang": 1.61, "bond_order": 0.79, "charge": -0.89, "hydrogen_bonds_accepted": 0, "angle_from_the_leaving_atom": 96}, {"atoms": "Si2–O3", "group": "OH", "length_ang": 1.61, "bond_order": 0.81, "charge": -0.89, "hydrogen_bonds_accepted": 0, "angle_from_the_leaving_atom": 108}, {"atoms": "Si2–O4", "group": "OH", "length_ang": 1.608, "bond_order": 0.81, "charge": -0.91, "hydrogen_bonds_accepted": 0, "angle_from_the_leaving_atom": 102}, {"atoms": "Si2–O7", "group": "OH₂", "length_ang": 2.937, "bond_order": 0.05, "charge": -0.77, "hydrogen_bonds_accepted": 1, "angle_from_the_leaving_atom": 165}]}, {"point": "intermediate 1", "what": "an adduct", "molecules": "Si₂H₉O₅⁺", "free_energy_at_25_C_kJ_per_mol": {"ωB97M-V": 49.9, "PBE0-D3(BJ)": 51.8, "r²SCAN-D4": 53.1, "LC-ωPBE-D3(BJ)": 49.8, "CCSD(T)": 54.4, "ωB97M-V in C-PCM": 30.6}, "energy_without_thermal_terms_by_ωB97M-V_kJ_per_mol": 2.0, "centre": "Si2", "centre's_charge": 1.92, "centre's_neighbours": [{"atoms": "Si2–O5", "group": "OH(Si), which leaves", "length_ang": 1.912, "bond_order": 0.38, "charge": -0.8, "hydrogen_bonds_accepted": 0}, {"atoms": "Si2–O1", "group": "OH", "length_ang": 1.637, "bond_order": 0.76, "charge": -0.91, "hydrogen_bonds_accepted": 0, "angle_from_the_leaving_atom": 93}, {"atoms": "Si2–O3", "group": "OH", "length_ang": 1.637, "bond_order": 0.76, "charge": -0.91, "hydrogen_bonds_accepted": 0, "angle_from_the_leaving_atom": 93}, {"atoms": "Si2–O4", "group": "OH", "length_ang": 1.637, "bond_order": 0.73, "charge": -0.89, "hydrogen_bonds_accepted": 0, "angle_from_the_leaving_atom": 85}, {"atoms": "Si2–O7", "group": "OH₂", "length_ang": 1.894, "bond_order": 0.39, "charge": -0.67, "hydrogen_bonds_accepted": 0, "angle_from_the_leaving_atom": 177}]}, {"point": "saddle 2", "what": "Between the two ends of its descents, Si2–O5 breaks.", "unstable_mode_per_cm": "106i", "that_mode_mostly_changes": ["Si2–O5"], "free_energy_at_25_C_kJ_per_mol": {"ωB97M-V": 63.4, "PBE0-D3(BJ)": 61.7, "r²SCAN-D4": 62.6, "LC-ωPBE-D3(BJ)": 63.7, "CCSD(T)": 68.1, "ωB97M-V in C-PCM": 46.9}, "energy_without_thermal_terms_by_ωB97M-V_kJ_per_mol": 29.9, "centre": "Si2", "centre's_charge": 1.99, "centre's_neighbours": [{"atoms": "Si2–O5", "group": "OH(Si), which leaves", "length_ang": 3.027, "bond_order": 0.03, "charge": -0.88, "hydrogen_bonds_accepted": 1}, {"atoms": "Si2–O1", "group": "OH", "length_ang": 1.608, "bond_order": 0.81, "charge": -0.9, "hydrogen_bonds_accepted": 0, "angle_from_the_leaving_atom": 63}, {"atoms": "Si2–O3", "group": "OH", "length_ang": 1.606, "bond_order": 0.81, "charge": -0.9, "hydrogen_bonds_accepted": 0, "angle_from_the_leaving_atom": 87}, {"atoms": "Si2–O4", "group": "OH", "length_ang": 1.61, "bond_order": 0.81, "charge": -0.89, "hydrogen_bonds_accepted": 0, "angle_from_the_leaving_atom": 85}, {"atoms": "Si2–O7", "group": "OH₂", "length_ang": 1.753, "bond_order": 0.49, "charge": -0.66, "hydrogen_bonds_accepted": 0, "angle_from_the_leaving_atom": 160}], "other_imaginary_modes_counted_as_real_per_cm": ["28i"]}, {"point": "the products' complex", "molecules": "SiH₄O₄ + SiH₅O⁺", "free_energy_at_25_C_kJ_per_mol": {"ωB97M-V": 31.6, "PBE0-D3(BJ)": 25.0, "r²SCAN-D4": 27.8, "LC-ωPBE-D3(BJ)": 28.5, "CCSD(T)": 35.6, "ωB97M-V in C-PCM": 10.5}, "energy_without_thermal_terms_by_ωB97M-V_kJ_per_mol": 0.6, "centre": "Si2", "centre's_charge": 1.98, "centre's_neighbours": [{"atoms": "Si2–O5", "group": "OH₂(Si), which leaves", "length_ang": 3.597, "bond_order": 0, "charge": -0.7, "hydrogen_bonds_accepted": 0}, {"atoms": "Si2–O1", "group": "OH", "length_ang": 1.625, "bond_order": 0.77, "charge": -0.9, "hydrogen_bonds_accepted": 0}, {"atoms": "Si2–O3", "group": "OH", "length_ang": 1.623, "bond_order": 0.78, "charge": -0.91, "hydrogen_bonds_accepted": 0}, {"atoms": "Si2–O4", "group": "OH", "length_ang": 1.622, "bond_order": 0.78, "charge": -0.9, "hydrogen_bonds_accepted": 0}, {"atoms": "Si2–O7", "group": "OH", "length_ang": 1.666, "bond_order": 0.65, "charge": -0.82, "hydrogen_bonds_accepted": 1}], "imaginary_modes_counted_as_real_per_cm": ["5i"]}], "barrier": {"at_25_C_kJ_per_mol": {"ωB97M-V": 76.2, "PBE0-D3(BJ)": 81.4, "r²SCAN-D4": 81.7, "LC-ωPBE-D3(BJ)": 78.4, "CCSD(T)": 79.7, "ωB97M-V in C-PCM": 56.5}, "range_over_the_methods_kJ_per_mol": 25.2, "that_range_as_percent_of_ωB97M-V's_barrier": 33, "by_ωB97M-V_it_runs": "from the separate reactants to saddle 1", "its_parts_by_ωB97M-V_kJ_per_mol": {"energy_in_a_vacuum": -150.3, "the_continuum": 190.0, "zero_point_energy": 1.0, "thermal_enthalpy": 0.0, "minus_T_times_entropy": 35.5}, "the_same_rise_by_the_structures'_B3LYP-D4_kJ_per_mol": 75.3}, "rates": [{"celsius": 25, "barrier_by_ωB97M-V_kJ_per_mol": 76.2, "log10_of_the_rate_per_second_with_1_mol_per_L_of_etchant": {"ωB97M-V": -0.6, "PBE0-D3(BJ)": -1.5, "r²SCAN-D4": -1.5, "LC-ωPBE-D3(BJ)": -0.9, "CCSD(T)": -1.2, "ωB97M-V in C-PCM": 2.9}, "log10_of_the_dilute_rate_constant_from_the_separate_reactants_by_ωB97M-V_L_per_mol_s": -0.6}, {"celsius": 80, "barrier_by_ωB97M-V_kJ_per_mol": 82.6, "log10_of_the_rate_per_second_with_1_mol_per_L_of_etchant": {"ωB97M-V": 0.6, "PBE0-D3(BJ)": 0.6, "r²SCAN-D4": 0.1, "LC-ωPBE-D3(BJ)": 0.4, "CCSD(T)": 0.1, "ωB97M-V in C-PCM": 4.3}}, {"celsius": 160, "barrier_by_ωB97M-V_kJ_per_mol": 91.6, "log10_of_the_rate_per_second_with_1_mol_per_L_of_etchant": {"ωB97M-V": 1.9, "PBE0-D3(BJ)": 1.9, "r²SCAN-D4": 1.5, "LC-ωPBE-D3(BJ)": 1.7, "CCSD(T)": 1.5, "ωB97M-V in C-PCM": 4.9}}], "net_reaction": {"about": "That bond's reaction with the neutral reagent, between separate molecules in the continuum with no explicit water, each at 1 mol/L but for water, which is pure. Against eight measured equilibria, ωB97M-V's net reactions are 28 kJ/mol (109%) too favourable for the four in which HF replaces a borate's OH, and 6 (47%) off on average for the rest.", "smiles": "O + O[Si](O)(O)O[SiH3] >> O[SiH3] + O[Si](O)(O)O", "free_energy_at_25_C_kJ_per_mol": {"ωB97M-V": 4.7, "PBE0-D3(BJ)": 5.0, "r²SCAN-D4": 3.9, "LC-ωPBE-D3(BJ)": 6.6, "CCSD(T)": 7.1, "ωB97M-V in C-PCM": 5.4}, "energy_without_thermal_terms_by_ωB97M-V_kJ_per_mol": 17.2}, "other_saddles_or_held_points": {"about": "These are the structures' own B3LYP-D4 energies, with no thermal terms, above the reactants' complex. None is on the paths above.", "list": [{"between": ["the reactants' complex", "an adduct"], "is_a_saddle": true, "energy_kJ_per_mol": 53.0, "changing_bonds_ang": ["Si–O 2.47"]}]}, "starts_in_the_search": 11709, "series": ["Si–OSiH₃, with OH or F on the centre, in which what changes is the number of F groups on the centre", "Si–OSiH₃, with OH or OSiH₃ on the centre, in which what changes is the number of OSiH₃ groups on the centre", "Si(OH)₂–OSiH₃, with OH or O⁻ on the centre, in which what changes is the number of O⁻ groups on the centre", "Si(OH)₃ bound to another Si through O, in which what changes is the group that leaves", "Si–OSiH₃, with OH or CH₃ on the centre, in which what changes is the number of CH₃ groups on the centre", "Si–OSiH₃, with OH or H on the centre, in which what changes is the number of H groups on the centre", "Si–OSiH₃, with OH or NH₂ on the centre, in which what changes is the number of NH₂ groups on the centre", "Si(OH)₃ bound to SiH₃ through a bridge, in which what changes is the bridge", "Si(OH)₃–OSiH₃ with each etchant"], "structures_ang": {"the separate cluster": ["O -1.291 1.929 0.038", "Si -0.788 0.436 0.470", "O 0.247 0.451 1.739", "O -2.203 -0.311 0.795", "O 0.019 -0.307 -0.720", "Si 1.414 -0.958 -1.309", "H -0.630 2.605 -0.171", "H -0.037 0.858 2.571", "H -2.192 -1.245 1.052", "H 2.207 0.100 -1.977", "H 2.203 -1.549 -0.201", "H 1.050 -2.008 -2.287"], "the reactants' complex": ["O 1.694 1.893 0.870", "Si 0.476 1.336 -0.047", "O 0.198 2.562 -1.073", "O -0.867 0.992 0.877", "O 0.780 -0.052 -0.795", "Si 1.274 -1.610 -1.008", "O -2.190 -1.113 0.991", "H 2.049 1.348 1.589", "H -0.473 2.471 -1.766", "H -1.266 1.683 1.432", "H 0.425 -2.501 -0.180", "H 2.691 -1.736 -0.598", "H 1.121 -1.946 -2.440", "H -1.615 -0.225 0.925", "H -2.709 -1.220 0.169", "H -1.588 -1.882 1.054"], "saddle 1": ["O 0.664 -1.027 0.280", "Si -0.401 0.089 -0.181", "O -1.297 -0.238 -1.478", "O -1.256 0.888 0.923", "O 0.795 1.282 -0.647", "Si 2.570 1.172 -0.506", "O -2.343 -1.551 1.291", "H 0.400 -1.901 0.606", "H -0.959 -0.799 -2.195", "H -1.934 0.308 1.336", "H 2.835 0.981 0.926", "H 2.980 2.485 -1.026", "H 2.963 0.040 -1.356", "H -3.194 -1.826 0.915", "H -2.276 -2.026 2.134", "H 0.454 2.122 -1.022"], "intermediate 1": ["O -0.567 0.295 1.844", "Si -0.730 -0.018 0.246", "O -1.634 0.982 -0.682", "O -0.033 -1.333 -0.435", "O 0.902 0.871 -0.202", "Si 2.352 0.134 -0.802", "O -2.298 -0.977 0.702", "H 0.256 0.698 2.157", "H -1.186 1.580 -1.298", "H -0.443 -2.204 -0.332", "H 2.766 -0.901 0.159", "H 3.300 1.267 -0.831", "H 2.087 -0.389 -2.152", "H -2.667 -0.849 1.596", "H -3.042 -0.990 0.072", "H 0.938 1.833 -0.042"], "saddle 2": ["O -1.635 -0.503 -0.384", "Si -0.380 -1.167 0.372", "O 0.724 -1.967 -0.476", "O 0.333 -0.307 1.531", "O 0.191 1.222 -1.397", "Si 0.961 2.498 -0.641", "O -1.246 -2.506 1.098", "H -1.373 0.286 -0.908", "H 1.615 -1.609 -0.615", "H -0.165 0.319 2.081", "H 0.118 2.809 0.531", "H 1.044 3.662 -1.555", "H 2.325 2.105 -0.215", "H -0.820 -3.233 1.597", "H -2.216 -2.518 1.234", "H 0.526 0.910 -2.253"], "the products' complex": ["O 1.069 -0.326 0.853", "Si 1.592 0.479 -0.458", "O 2.128 1.989 -0.203", "O 2.819 -0.211 -1.264", "O -1.842 -0.590 -0.390", "Si -2.134 -0.590 1.327", "O 0.170 0.463 -1.326", "H 1.654 -0.506 1.604", "H 1.567 2.625 0.266", "H 2.761 -1.142 -1.527", "H -1.399 -1.715 1.929", "H -3.594 -0.756 1.433", "H -1.657 0.735 1.746", "H 0.071 0.944 -2.164", "H -2.223 -1.267 -0.981", "H -0.980 -0.132 -0.844"]}, "run_times": ["search by a learned potential (OrbMol-v2) plus a model of solvation, 2 runs (12 to 16 atoms): 74 to 889 s each on 16 vCPUs (AMD EPYC).", "convergence of saddles, with the descents to their ends, by B3LYP-D4 in C-PCM water, in PySCF, 7 runs (16 atoms): 58 to 430 s each on 4 vCPUs (AMD EPYC, Intel Xeon).", "relaxation of the lowest candidates by B3LYP-D4 in C-PCM water, in PySCF, 8 runs (3 to 16 atoms): 15 to 323 s each on 4 vCPUs (AMD EPYC, Intel Xeon).", "vibrations by B3LYP-D4 in C-PCM water, in PySCF, 5 runs (16 atoms): 134 to 277 s each on 16 vCPUs (AMD EPYC, Intel Xeon).", "vibrations by B3LYP-D4 in C-PCM water, in PySCF, 5 runs (3 to 12 atoms): 7 to 177 s each on 4 vCPUs (AMD EPYC, Intel Xeon).", "search by a learned potential (OrbMol-v2) plus a model of solvation, 4 runs (3 to 9 atoms): 10 to 208 s each on 4 vCPUs (AMD EPYC).", "def2-TZVPD single points in PySCF, in four functionals in SMD water, and in ωB97M-V also in C-PCM and a vacuum, 10 runs (3 to 16 atoms): 18 to 265 s each on 4 vCPUs (AMD EPYC, Intel Xeon)."]}